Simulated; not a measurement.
{"formula": "Pb2MgFeO6", "space_group": "R3", "property": "orbital make-up of the electronic states", "method": {"name": "r²SCAN+U (U = 2.5 eV on Fe), with Löwdin's projections of the states", "program": "our DFT code", "known_error": "In our tests on eleven compounds of Cr to Ni, VASP's U, which acts on other orbitals than our DFT code's, gave the d states 1 to 9 points more of the valence edge, in one made the lowest empty state another band's, and moved the d states' centre up by up to 0.4 eV and the anion's p down by up to 0.6 in the five where those were compared, while another choice of orbitals often changes a share by 10 to 60% of itself."}, "notes": ["Our DFT code projects the states on free atoms' orbitals, made orthogonal by Löwdin's method, and our own script averages over energy, so counts and shares are approximate.", "A shell's centre is the mean energy of the middle 80% of its filled states, over all its element's atoms, and its marks are the means around their 10% and 90% points. Its count includes its share of the bonds, so a formally empty shell has one too.", "What a shell has below the lowest energy that is counted, as in the 2s bands of N, O and F, is left out, so its count can be short.", "Energies are from the Fermi level, and states are counted down to −12 eV, or −17 for Pb 6s. A shell may have gaps between its marks, so its centre is a mean and needn't be a level. Weight in a distant band can pull a mark far out, and the centre too.", "The U lowers the filled states of the shell that it acts on and raises the empty ones, so these figures depend on its size.", "Densities of states are of both spins, and are converged to about 5%, except beside narrow peaks and in dips. Those at the Fermi level are averaged over about 0.1 eV, so beside a steep edge they take in its tail.", "The rest of the states lies in shells that aren't named, such as most elements' outer s, or in no orbital, as between the atoms. Most metals' empty p shells aren't projected on, so their neighbours' counts and shares take in part of that weight.", "These states are calculated without spin–orbit coupling, which would split Pb 6p.", "The remaining notes are on the crystal's structure and ground state.", "r²SCAN+U can choose the wrong magnetic order, or give one to a crystal that really has none."], "caution": "The crystal's structure or ground state is in some doubt; see the notes after the results.", "values": {"filled_shells": {"Pb 6s": {"electrons_per_atom": 1.2, "centre_eV": -7.47, "lower_mark_eV": -8.9, "upper_mark_eV": -1.6}, "Pb 6p": {"electrons_per_atom": 0.9, "centre_eV": -4.4, "lower_mark_eV": -6.1, "upper_mark_eV": -2.7}, "Fe 3d": {"electrons_per_atom": 5.6, "centre_eV": -6.41, "lower_mark_eV": -7.7, "upper_mark_eV": -2.6}, "O 2p": {"electrons_per_atom": 5.0, "centre_eV": -3.42, "lower_mark_eV": -6.2, "upper_mark_eV": -1.8}}, "states_at_the_fermi_level_per_eV_per_atom": null, "mean_states_per_eV_per_atom_in_ranges_from_the_fermi_level": {"−1.5 to 0 eV": 0.19, "−0.3 to 0 eV": 0.29, "0 to 0.3 eV": 0.012, "0 to 1.5 eV": 0.14}, "shares_at_the_fermi_level_percent": {"O 2p": 53, "Pb 6s": 30, "Fe 3d": 10, "Pb 6p": 3, "the rest": 4}, "states_at_the_fermi_level_per_eV_per_atom_of_its_element": null}, "structure": {"cell": {"a": 5.456, "c": 14.334}, "sites": [["Pb", "3a", 0, 0, 0], ["Pb", "3a", 0, 0, 0.4912], ["Mg", "3a", 0, 0, 0.2158], ["Fe", "3a", 0, 0, 0.7128], ["O", "9b", 0.0486, 0.3572, 0.2833], ["O", "9b", 0.0734, 0.7269, 0.7793]], "relaxed_in": "r²SCAN+U (U = 2.5 eV on Fe)", "starting_structure": "a calculated one from the Alexandria database"}, "ground_state": {"method": "r²SCAN+U", "program": "our DFT code", "energy_above_hull_meV_per_atom": 73, "magnetic_order": "antiferromagnetic"}, "notes_on_the_results": {"notes": ["No value is given for the states at the Fermi level, since the states vary too steeply with energy there for an average to describe them.", "Within 1.5 eV of the Fermi level the density of states, per eV and atom and averaged over about 0.1 eV, is highest (0.51) at −1.20 eV. It stays above half of that from −1.53 to −1.07 eV, which reaches beyond those 1.5 eV. Unaveraged, it is under 0.002, as in a gap or a very light band, from about −1.06 to −0.86 eV.", "The remaining notes are on the crystal's structure and ground state.", "The electrons with a U may settle in several states, and this is the lowest that a search found in this cell.", "The crystal comes out as a metal with its U, which suits insulators: a U favours moments, and an order of charges or orbitals that would open a gap can be missed."]}, "run_times": {"this_property": ["Our DFT code, r²SCAN+U single point with density of states (20 atoms, 8×8×8 k-mesh, 14×14×14 k-mesh for the density of states, spin-polarised): 9.8 min on 16 vCPUs (Intel Xeon)."]}}